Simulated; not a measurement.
{"formula": "CsZnTiOF5", "space_group": "Imma", "property": "electric field gradients and quadrupole couplings", "method": {"name": "r²SCAN", "program": "dft", "known_error": "In our tests on 74 crystals, 83 quadrupole couplings of various elements lay typically 10% from the measured ones, and within 25% four times in five, though small ones can be far off."}, "notes": ["The gradients are for atoms at rest. Vzz is the tensor's principal value of largest size. A coupling is the size of eQVzz/h, for the isotope's tabulated quadrupole moment Q (Stone, IAEA, INDC(NDS)-0833, 2021). A site's number counts its element's sites in the structure's order.", "The remaining notes are on the crystal's structure and ground state.", "In a wide-gap oxide of Ti, V, Nb, Ta, Mo or W, the gap in r²SCAN is typically 0 to 15% below the measured edge of absorption, by our tests."], "values": {"sites": {"Cs": {"Vzz_1e21_V_per_m2": 2.44, "asymmetry": 0.04, "isotope": "133Cs", "quadrupole_coupling_size_MHz": 0.203, "highest_NQR_line_MHz": 0.043}, "Zn": {"Vzz_1e21_V_per_m2": -3.78, "asymmetry": 0.46, "Vzz_axis": "towards a neighbouring F", "isotope": "67Zn", "quadrupole_coupling_size_MHz": 11.2, "highest_NQR_line_MHz": 3.22}, "Ti": {"Vzz_1e21_V_per_m2": -11.3, "asymmetry": 0.02, "isotope": "49Ti", "quadrupole_coupling_size_MHz": 67.7, "highest_NQR_line_MHz": 14.5}, "O": {"Vzz_1e21_V_per_m2": -0.49, "asymmetry": 0.22, "isotope": "17O", "quadrupole_coupling_size_MHz": 0.303, "highest_NQR_line_MHz": 0.09}, "F1": {"Vzz_1e21_V_per_m2": 8.63, "asymmetry": 0.4}, "F2": {"Vzz_1e21_V_per_m2": 6.72, "asymmetry": 0.39}}}, "structure": {"cell": {"a": 7.232, "b": 7.329, "c": 10.487}, "sites": [["Cs", "4e", 0, 0.25, 0.6168], ["Zn", "4a", 0, 0, 0], ["Ti", "4c", 0.25, 0.25, 0.25], ["O", "4e", 0, 0.25, 0.29], ["F", "4e", 0, 0.25, 0.929], ["F", "16j", 0.2099, 0.0625, 0.1234]], "relaxed_in": "r²SCAN", "starting_structure": "a calculated one from the Materials Project"}, "ground_state": {"method": "r²SCAN", "program": "dft", "energy_above_hull_meV_per_atom": 22, "magnetic_order": "none"}, "run_times": {"this_property": ["r²SCAN single point with electric field gradients (18 atoms, 5×5×5 k-mesh): 17 s on 4 vCPUs (Intel Xeon)."]}}